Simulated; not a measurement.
{"material": "amorphous SiO₂/largely crystalline HfO₂ with an oxide layer of 75% Lu and 25% Gd", "family": "dipole layers between amorphous silica and largely crystalline hafnia", "design": {"dopant": "Lu", "codopant": "Gd", "share": 25}, "added_cations_1e14_per_cm2": {"Gd": 1.81, "Lu": 5.44}, "method": "Learned potentials made this structure. NEP89 quenched the two films, and PET-MAD relaxed them, and then, with every mass set to 25 u, melted the middle of the stack at 5000 K, held it at 3200 K for 4.5 ps, cooled it to 1400 K in 9 ps and then to 100 K, and relaxed it. r²SCAN in VASP at 420 eV (PAW, Γ point, dipole correction) then relaxed it for up to 12 steps, towards 0.12 eV/Å. Atoms tagged 0 stayed where the potentials put them, and those tagged 2 moved as one body. A threshold shift is the vacuum step of a blank, which is the same stack with a layer of HfO₂, less this stack's. The learned potential is poor for open 4f shells, so it melted Y in place of Gd, and only the DFT relaxation tells the two apart. There Gd is trivalent, with its 4f electrons held in the core, so their levels are left out of the gap. Our DFT code has no PAW file of Eu, Gd or Yb with 4f in the core, so VASP calculated these cells. The undoped ones are our DFT code's.", "check_against_measurements": "This method missed its check: for six elements, differences between mean shifts were 0.32 V off, where 0.25 was allowed and predicting no change gives 0.44. That supports a large change's direction, and not its size. The other quantities are unchecked. Measured with Gd alone, in other stacks: about −0.35 V from a cap of unknown dose, though +0.11 V without the gate's silicon overlayer (Caraveo-Frescas et al., Applied Physics Letters, 2012). No measured shift was compared for Lu.", "limits": "There is no silicon channel, gate metal or fixed charge, and the layer was put at the interface by hand. The potentials have no explicit long-range electrostatics. PET-MAD's energies favour large dipoles more than r²SCAN's do, so it probably exaggerates differences between layers. The slab's free faces can set its gap. The melt's height is fixed by an assumed volume for each oxide, which the added thickness mostly repeats.", "note": "This is one small glass. Its step scatters from glass to glass by 0.6 to 1.2 V, depending on the layer, so only the mean of many is a prediction. A state's shares are of its weight inside VASP's PAW spheres, and another division would give other shares.", "zero_of_the_shifts": "The blank only adds HfO₂ to HfO₂, which should shift nothing, yet its vacuum step lies 0.26 ± 0.05 V from that of the stack with no layer, for an unknown cause. So the zero of these shifts is unsure by about that much, and those from the blank were mostly more negative than the measured ones.", "threshold_shift_of_all_cells_V": {"mean": -0.373, "standard_error": 0.072, "cells": 128, "mean_from_the_stack_with_no_layer": -0.108}, "r2SCAN": {"vacuum_step_hafnia_less_silica_eV": -1.542, "slab_gap_eV": 4.303, "highest_filled_state_shares": {"Si": 0.0, "O": 0.95, "Hf": 0.03, "Gd": 0.0, "Lu": 0.02}, "lowest_empty_state_shares": {"Si": 0.0, "O": 0.15, "Hf": 0.85, "Gd": 0.0, "Lu": 0.0}, "threshold_shift_V": -0.002, "largest_force_left_eV_per_angstrom": 0.175, "dopants": {"Gd": {"effective_coordination_number": 5.6, "oxygen_bond_angstrom": 2.333, "share_of_its_oxygens_on_Si": 0.58, "share_of_its_oxygens_on_Hf": 0.67}, "Lu": {"effective_coordination_number": 5.26, "oxygen_bond_angstrom": 2.186, "share_of_its_oxygens_on_Si": 0.36, "share_of_its_oxygens_on_Hf": 0.64}}, "Si_O_Si_bridges": 41, "oxygens_on_one_Si": 14, "O_O_bonds": 0}, "structure_from_the_learned_potentials": {"cell_angstrom": [10.5, 10.5, 29.0], "elements": "Si O Si Si Si O O O O Si O O Si O O O O O Si O O Si O O Si Si O Si O Si O O O O Si O O Si O Si O O O Si Si O Si Si Si O Si O O O Si O O O O O O O O Si O O O O O Si O O Hf O Hf O O O O O O Hf O O O Hf Hf O Hf O O Hf Hf Hf O O Hf O Hf O O Hf Hf Hf O Hf O O O Hf O O Hf Hf Hf O O O O O O Hf O O Hf O O O O O O O O O O Hf O O Hf Hf O O O O O O O O O Gd Lu O O Lu O O O Gd Lu Lu O Lu Lu O", "tags": "00001001110001000001110011011001110110111000011011000011100110111100100022121212221221212222211121112112212222112212212112211122222111111211111111111111111111111111", "positions_angstrom": [[8.664, 9.329, 6.258], [10.185, 8.838, 6.197], [7.684, 6.596, 6.111], [7.259, 2.282, 8.537], [7.397, 8.269, 11.695], [2.057, 10.131, 6.179], [5.978, 1.662, 7.743], [9.813, 5.568, 11.992], [9.48, 4.721, 16.448], [2.819, 2.39, 9.089], [9.453, 3.037, 5.264], [3.985, 9.291, 7.654], [4.941, 5.082, 6.284], [8.53, 8.006, 12.844], [10.035, 4.465, 7.513], [1.264, 8.725, 8.242], [8.048, 9.364, 7.778], [1.68, 3.224, 8.31], [7.469, 8.053, 8.577], [5.57, 1.401, 11.671], [3.326, 7.707, 9.721], [9.126, 7.945, 14.411], [6.226, 5.941, 5.768], [8.746, 0.332, 5.647], [5.25, 4.409, 9.276], [0.18, 3.725, 16.318], [8.416, 2.32, 7.421], [9.684, 1.853, 12.067], [4.171, 3.195, 9.282], [5.539, 1.998, 6.197], [4.389, 0.881, 5.927], [10.366, 3.088, 12.992], [0.839, 7.395, 10.588], [7.298, 1.111, 9.712], [3.386, 0.126, 6.968], [1.991, 9.756, 10.523], [0.68, 4.902, 9.986], [2.026, 5.938, 6.131], [8.637, 1.19, 13.111], [6.187, 0.31, 10.668], [6.764, 3.728, 9.116], [6.88, 1.986, 5.274], [7.811, 8.13, 5.509], [4.512, 8.522, 8.955], [0.859, 4.606, 8.427], [0.151, 0.8, 11.403], [1.79, 0.627, 11.332], [1.22, 8.806, 6.621], [0.751, 5.904, 11.257], [5.029, 5.284, 10.592], [9.922, 4.499, 5.884], [8.8, 5.603, 5.489], [1.813, 5.718, 7.732], [5.887, 7.891, 8.436], [9.195, 4.13, 12.336], [2.308, 1.93, 10.549], [7.077, 9.842, 11.65], [4.932, 5.23, 7.887], [3.539, 5.602, 5.666], [3.008, 5.551, 16.557], [2.443, 0.57, 12.782], [0.9, 5.006, 5.368], [5.1, 9.756, 9.965], [1.771, 8.388, 9.73], [7.883, 7.927, 10.149], [7.79, 4.249, 13.143], [4.967, 3.49, 5.973], [1.839, 7.519, 5.878], [8.084, 6.926, 15.143], [8.409, 1.913, 5.85], [7.998, 6.759, 7.725], [3.024, 1.074, 8.212], [6.277, 5.308, 22.21], [7.388, 3.558, 21.92], [4.811, 0.248, 19.61], [10.11, 0.055, 21.722], [1.299, 4.132, 15.196], [7.719, 1.808, 23.734], [2.954, 7.907, 13.435], [4.91, 1.805, 23.686], [10.109, 3.55, 21.718], [3.612, 0.055, 23.309], [0.885, 3.661, 17.923], [2.14, 0.054, 21.917], [7.39, 0.06, 21.92], [1.77, 8.781, 18.051], [1.025, 1.805, 22.199], [6.117, 5.219, 20.101], [1.027, 8.805, 22.202], [2.468, 8.806, 23.732], [2.467, 1.808, 23.725], [8.864, 3.555, 23.307], [1.026, 5.304, 22.2], [5.108, 3.499, 19.502], [8.873, 5.274, 19.229], [5.707, 8.814, 20.008], [6.277, 8.809, 22.208], [2.085, 8.445, 16.116], [9.945, 3.639, 19.614], [5.238, 3.325, 17.485], [4.861, 0.058, 21.726], [4.906, 6.821, 19.575], [9.174, 0.777, 15.03], [8.864, 0.057, 23.309], [7.721, 5.306, 23.736], [9.862, 0.216, 19.664], [10.162, 1.806, 23.678], [4.911, 5.306, 23.685], [2.139, 7.055, 21.918], [6.274, 1.808, 22.209], [3.115, 7.42, 18.825], [0.151, 7.453, 14.361], [3.613, 7.054, 23.31], [3.61, 3.555, 23.309], [9.77, 7.207, 19.494], [10.107, 7.054, 21.718], [4.91, 8.805, 23.682], [3.708, 5.015, 19.409], [2.468, 5.305, 23.731], [0.716, 8.795, 19.993], [3.621, 2.039, 19.484], [8.866, 7.055, 23.31], [7.72, 8.811, 23.736], [0.863, 1.847, 20.066], [2.038, 1.571, 18.333], [0.573, 0.069, 18.012], [4.859, 7.055, 21.725], [10.162, 5.303, 23.675], [4.859, 3.555, 21.726], [2.14, 3.557, 21.914], [10.162, 8.8, 23.678], [6.048, 7.022, 17.996], [8.621, 9.149, 19.734], [3.096, 10.265, 18.579], [6.08, 1.787, 20.108], [4.569, 4.452, 15.818], [0.863, 5.26, 20.075], [7.389, 7.059, 21.925], [2.1, 5.578, 18.397], [2.305, 9.508, 14.412], [8.896, 9.357, 15.198], [8.706, 7.577, 17.846], [1.958, 5.672, 12.294], [8.93, 1.942, 19.277], [6.391, 5.056, 15.746], [0.686, 0.305, 14.615], [6.131, 7.364, 12.213], [2.863, 2.137, 16.65], [7.111, 1.298, 15.256], [6.486, 2.258, 13.356], [7.085, 8.853, 18.273], [4.501, 5.582, 13.97], [8.895, 2.981, 11.157], [5.1, 1.288, 16.271], [5.83, 0.058, 17.896], [3.692, 0.173, 15.09], [0.691, 6.995, 18.051], [2.152, 2.066, 14.57], [4.044, 6.507, 12.043], [7.861, 5.803, 17.141], [4.639, 2.813, 14.63], [6.721, 5.987, 13.862], [1.909, 6.345, 14.625], [10.22, 2.198, 16.05]]}, "structure_after_r2SCAN": {"cell_angstrom": [10.5, 10.5, 29.0], "elements": "Si O Si Si Si O O O O Si O O Si O O O O O Si O O Si O O Si Si O Si O Si O O O O Si O O Si O Si O O O Si Si O Si Si Si O Si O O O Si O O O O O O O O Si O O O O O Si O O Hf O Hf O O O O O O Hf O O O Hf Hf O Hf O O Hf Hf Hf O O Hf O Hf O O Hf Hf Hf O Hf O O O Hf O O Hf Hf Hf O O O O O O Hf O O Hf O O O O O O O O O O Hf O O Hf Hf O O O O O O O O O Gd Lu O O Lu O O O Gd Lu Lu O Lu Lu O", "tags": "00001001110001000001110011011001110110111000011011000011100110111100100022121212221221212222211121112112212222112212212112211122222111111211111111111111111111111111", "positions_angstrom": [[8.664, 9.329, 6.258], [10.185, 8.838, 6.197], [7.684, 6.596, 6.111], [7.259, 2.282, 8.537], [7.347, 8.342, 11.657], [2.057, 10.131, 6.179], [5.978, 1.662, 7.743], [9.818, 5.641, 11.941], [9.212, 4.548, 16.483], [2.839, 2.41, 9.059], [9.453, 3.037, 5.264], [3.985, 9.291, 7.654], [4.941, 5.082, 6.284], [8.439, 8.057, 12.831], [10.035, 4.465, 7.513], [1.264, 8.725, 8.242], [8.048, 9.364, 7.778], [1.68, 3.224, 8.31], [7.469, 8.053, 8.577], [5.453, 1.463, 11.51], [3.326, 7.703, 9.725], [9.051, 8.017, 14.392], [6.226, 5.941, 5.768], [8.746, 0.332, 5.647], [5.261, 4.416, 9.266], [0.053, 3.818, 16.116], [8.416, 2.32, 7.421], [9.637, 1.886, 11.852], [4.196, 3.196, 9.248], [5.539, 1.998, 6.197], [4.389, 0.881, 5.927], [10.386, 3.092, 12.784], [0.824, 7.452, 10.574], [7.316, 1.11, 9.7], [3.386, 0.126, 6.968], [2.035, 9.807, 10.441], [0.685, 4.933, 9.974], [2.026, 5.938, 6.131], [8.6, 1.248, 12.915], [6.143, 0.341, 10.612], [6.77, 3.735, 9.098], [6.88, 1.986, 5.274], [7.811, 8.13, 5.509], [4.512, 8.522, 8.955], [0.859, 4.606, 8.427], [0.089, 0.828, 11.164], [1.73, 0.678, 11.2], [1.22, 8.806, 6.621], [0.758, 5.959, 11.222], [5.045, 5.288, 10.582], [9.922, 4.499, 5.884], [8.8, 5.603, 5.489], [1.813, 5.718, 7.732], [5.887, 7.891, 8.436], [9.21, 4.184, 12.193], [2.292, 2.006, 10.515], [7.011, 9.907, 11.639], [4.932, 5.23, 7.887], [3.539, 5.602, 5.666], [2.977, 5.635, 16.262], [2.332, 0.645, 12.667], [0.9, 5.006, 5.368], [5.084, 9.76, 9.934], [1.785, 8.412, 9.719], [7.891, 7.979, 10.144], [7.813, 4.328, 12.997], [4.967, 3.49, 5.973], [1.839, 7.519, 5.878], [8.064, 6.92, 15.072], [8.409, 1.913, 5.85], [7.998, 6.759, 7.725], [3.024, 1.074, 8.212], [6.297, 5.446, 21.834], [7.408, 3.696, 21.544], [4.858, 0.374, 19.255], [10.13, 0.194, 21.346], [1.041, 4.404, 14.971], [7.739, 1.947, 23.358], [2.894, 8.003, 13.225], [4.93, 1.944, 23.31], [10.129, 3.689, 21.342], [3.632, 0.193, 22.933], [0.878, 3.776, 17.636], [2.16, 0.193, 21.541], [7.41, 0.198, 21.544], [1.792, 8.911, 17.768], [1.045, 1.943, 21.823], [6.13, 5.361, 19.704], [1.047, 8.943, 21.826], [2.488, 8.944, 23.356], [2.487, 1.946, 23.349], [8.884, 3.693, 22.931], [1.046, 5.442, 21.824], [5.092, 3.623, 19.168], [8.847, 5.423, 19.078], [5.764, 8.942, 19.634], [6.297, 8.948, 21.832], [2.1, 8.491, 15.864], [9.929, 3.784, 19.255], [5.214, 3.397, 17.187], [4.881, 0.196, 21.35], [4.904, 6.964, 19.219], [9.083, 0.824, 14.827], [8.884, 0.196, 22.933], [7.741, 5.444, 23.36], [9.886, 0.359, 19.299], [10.182, 1.944, 23.302], [4.931, 5.445, 23.308], [2.159, 7.193, 21.542], [6.294, 1.947, 21.833], [3.097, 7.538, 18.536], [0.092, 7.601, 14.283], [3.633, 7.192, 22.934], [3.63, 3.693, 22.933], [9.774, 7.316, 19.165], [10.127, 7.192, 21.342], [4.93, 8.943, 23.306], [3.721, 5.15, 19.063], [2.488, 5.443, 23.354], [0.728, 8.937, 19.657], [3.647, 2.148, 19.173], [8.886, 7.194, 22.934], [7.74, 8.95, 23.359], [0.877, 1.983, 19.724], [2.069, 1.694, 18.047], [0.619, 0.201, 17.674], [4.879, 7.194, 21.349], [10.182, 5.442, 23.299], [4.879, 3.694, 21.35], [2.16, 3.695, 21.537], [10.182, 8.939, 23.302], [5.965, 7.195, 17.6], [8.642, 9.339, 19.276], [3.13, 10.393, 18.259], [6.102, 1.929, 19.753], [4.519, 4.517, 15.529], [0.874, 5.391, 19.728], [7.409, 7.197, 21.549], [2.102, 5.716, 18.092], [2.229, 9.595, 14.192], [8.715, 9.423, 15.187], [8.632, 7.561, 17.595], [1.969, 5.717, 12.242], [8.968, 2.076, 18.886], [6.36, 5.071, 15.514], [0.517, 0.271, 14.373], [6.07, 7.434, 12.115], [2.817, 2.351, 16.371], [7.045, 1.381, 15.023], [6.426, 2.411, 13.138], [7.105, 8.975, 17.833], [4.53, 5.659, 13.774], [8.882, 3.072, 10.981], [5.022, 1.394, 15.976], [5.841, 0.188, 17.544], [3.555, 0.275, 14.946], [0.685, 7.126, 17.725], [1.899, 2.19, 14.352], [4.034, 6.582, 11.946], [7.689, 5.814, 17.032], [4.576, 2.888, 14.367], [6.752, 6.055, 13.712], [1.854, 6.5, 14.495], [10.274, 2.271, 15.689]]}, "run_times": ["melt and quench of 2 cells with the learned potential PET-MAD, 64 runs (164 atoms): 4,223 to 5,994 s each on 4 vCPUs (AMD EPYC).", "r²SCAN relaxation in VASP, 128 runs (164 atoms): 2,207 to 19,687 s each on 16 vCPUs (AMD EPYC, Intel Xeon).", "HSE06 single point in VASP, 4 runs (164 atoms): 1,446 to 2,193 s each on 16 vCPUs (AMD EPYC)."]}